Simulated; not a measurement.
{"formula": "LiSrAlF6", "space_group": "P-31c", "property": "spin–orbit splittings at the band edges", "method": {"name": "r²SCAN with spin–orbit coupling", "program": "dft", "known_error": "In our tests on 11 semiconductors with no atom heavier than tellurium, r²SCAN's split-off energies were typically 5% under the measured ones (in Carrier and Wei, arXiv:cond-mat/0403409), while its gaps are usually too narrow, and its spin splittings have had only one test against measurement (Sakano et al., arXiv:1205.3005)."}, "notes": ["The bands, and so the gap, were made self-consistent with spin–orbit coupling, with no atom moved.", "The crystal has an inversion, which with time reversal keeps every level twofold, so no band's spins are split.", "Coordinates of k are in the reciprocal axes of the conventional cell.", "The remaining notes are on the crystal's structure and ground state.", "The gap of a halide in r²SCAN is typically 25 to 35% too narrow, by our tests."], "structure": {"cell": {"a": 5.06, "c": 10.295}, "sites": [["Li", "2c", "1/3", "2/3", 0.25], ["Sr", "2b", 0, 0, 0], ["Al", "2d", "2/3", "1/3", 0.25], ["F", "12i", 0.029, 0.3862, 0.6491]], "relaxed_in": "r²SCAN", "starting_structure": "a calculated one from the Materials Project"}, "values": {"r²SCAN_gap_without_the_coupling_eV": 8.35, "r²SCAN_gap_with_the_coupling_eV": 8.35, "valence_top_at": "near k = (0.21, 0.21, 0.38)", "conduction_bottom_at": "Γ", "valence_spin_splitting_meV": 0, "valence_spin_splitting_coefficient_α_eV_Å": 0, "conduction_spin_splitting_meV": 0, "conduction_spin_splitting_coefficient_α_eV_Å": 0}, "measured": ["Measured: optical gap 10.4 eV (optical absorption edge)."], "ground_state": {"method": "r²SCAN", "program": "dft", "energy_above_hull_meV_per_atom": 0, "magnetic_order": "none"}, "notes_on_the_results": {"notes": ["Without the coupling, neither edge is a threefold level that lies clear of the other bands, so no split-off energy is given."]}, "run_times": {"this_property": ["r²SCAN+SOC single point with band energies (18 atoms, 48 k-points, with a search for the band edges over many further k-points): 14 s on 16 vCPUs (AMD EPYC)."]}}